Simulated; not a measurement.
{"formula": "Ti7MoN8", "space_group": "Fm-3m", "property": "dilute substitutional solute", "of": {"solute": "Cu"}, "method": {"name": "r²SCAN supercell, relaxed in a fixed cell and corrected for its strain", "program": "dft", "known_error": "In pure non-magnetic metals, plain r²SCAN missed 22 measured heats of solution by 0.13 eV on average and up to 0.5, 32 changes of volume by 0.6 Å³ and up to 3.8, with transition metals' the worst, and 18 bindings with a vacancy by 0.07 eV and up to 0.2, and all three heats at saturation were 0.3 to 0.7 eV too high; no compound was checked."}, "notes": ["One atom of Cu took the place of one of Mo or Ti or N in a supercell of 96 atoms that repeats every 10.4 Å, and the atoms were relaxed in the fixed cell. Each of five unlike sites was calculated.", "No site between the atoms was calculated. Each relaxation kept its starting symmetry, so a lower form with less would have been missed. Zero-point motion and the entropy of vibrations are left out.", "An element's sites are numbered in the order in which the structure lists them."], "structure": {"cell": {"a": 8.484}, "sites": [["Ti", "4a", 0, 0, 0], ["Ti", "24d", 0, 0.25, 0.25], ["Mo", "4b", 0.5, 0.5, 0.5], ["N", "8c", 0.25, 0.25, 0.25], ["N", "24e", 0.2448, 0, 0]], "relaxed_in": "r²SCAN", "starting_structure": "an ordered model of a disordered alloy, made by putting other elements into a structure from the Materials Project or the Crystallography Open Database and relaxing it with the learned potential PET-OMat"}, "values": {"heat_of_solution_from_its_element_eV": null, "heat_of_solution_at_saturation_eV": null, "change_of_volume_Å3_per_solute_atom": null}, "ground_state": {"method": "r²SCAN", "program": "dft", "energy_above_hull_meV_per_atom": 29, "magnetic_order": "none"}, "notes_on_the_results": {"notes": ["With the Cu on Ti1, a check fails. The crystal itself has a lower form, into which the defect lets it relax. With the atom put back, the supercell of 96 atoms relaxes to 3 meV per atom under the crystal, or 0.25 eV in all. There Mo has moved furthest, by 0.10 Å, and to within 0.1 Å the space group is C2/m. In a metal, so small a gain may come from the sampling of k-points. With the Cu on Ti2, a check fails. The crystal itself has a lower form, into which the defect lets it relax. With the atom put back, the supercell of 96 atoms relaxes to 3 meV per atom under the crystal, or 0.25 eV in all. There Mo has moved furthest, by 0.10 Å, and to within 0.1 Å the space group is C2/m. In a metal, so small a gain may come from the sampling of k-points. So the numbers below are only as calculated, and none counts as a value.", "Its heat of solution on Mo is 1.16 eV, counted from fcc Cu (space group Fm-3m). That is for the growth of the host that favours the solute most, with a chemical potential, counted from the element at 0 K, of 0.00 eV for Mo, in equilibrium with solid Mo₅N₆ (structure by analogy) and solid TiN from the Materials Project. It would be 1.39 eV on Ti1, 1.68 eV on Ti2, 4.88 eV on N2 and 5.18 eV on N1, in the growth that favours each. None of the compounds of Cu that were calculated would form first in that growth, so the heat at saturation is the same. The higher that is, the less dissolves. The host lies 29 meV per atom above its competing phases, which set the chemical potentials. Its own atoms' are on average that much higher, and one element's may be several times that, which would shift the heats.", "Relaxing moves the nearest atoms: 6 N by 0.02 Å outwards on average. By the cell's stress and the host's bulk modulus, each atom of Cu would shrink the crystal by 0.7 Å³, or 7% of a mean atom's volume. The Cu has next to no moment.", "With the Cu on N2, a check fails. The crystal itself has a lower form, into which the defect lets it relax. With the atom put back, the supercell of 96 atoms relaxes to 3 meV per atom under the crystal, or 0.27 eV in all. There Mo has moved furthest, by 0.13 Å, and to within 0.1 Å the space group is Cm. In a metal, so small a gain may come from the sampling of k-points. With the Cu on N1, a check fails. The crystal itself has a lower form, into which the defect lets it relax. With the atom put back, the supercell of 96 atoms relaxes to 3 meV per atom under the crystal, or 0.27 eV in all. There Mo has moved furthest, by 0.13 Å, and to within 0.1 Å the space group is Cm. In a metal, so small a gain may come from the sampling of k-points. That bears on no value, but does on any figure above for that site or pair."]}, "run_times": {"this_property": ["Choice of a supercell: 3 s on 16 vCPUs (Intel Xeon).", "r²SCAN single point, 3 runs (16 atoms, 1,080 k-points): 42 to 62 s each on 4 vCPUs (AMD EPYC), summing to 2.6 min.", "r²SCAN single point, 14 runs (96 atoms): from 70 s (3×3×3 k-mesh, spin-polarised) to 6.6 min (180 k-points) on 16 vCPUs (AMD EPYC), summing to 46 min.", "r²SCAN relaxation in a fixed cell, 10 runs (96 atoms, 3×3×3 k-mesh): from 59 s (5 steps) to 4.5 min (12 steps) on 16 vCPUs (AMD EPYC), summing to 20 min.", "Together these used 18 vCPU-hours.", "Its runs, timed or not, include those on the perfect crystal, but not any shared ones behind its elements' energies and its competing phases."]}}